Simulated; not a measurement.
{"material": "amorphous SiO₂/largely crystalline HfO₂ with an oxide layer of 75% Nb and 25% Be", "family": "dipole layers between amorphous silica and largely crystalline hafnia", "design": {"dopant": "Nb", "codopant": "Be", "share": 25}, "added_cations_1e14_per_cm2": {"Be": 1.81, "Nb": 5.44}, "method": "Learned potentials made this structure. NEP89 quenched the two films, and PET-MAD relaxed them, and then, with every mass set to 25 u, melted the middle of the stack at 5000 K, held it at 3200 K for 4.5 ps, cooled it to 1400 K in 9 ps and then to 100 K, and relaxed it. r²SCAN at 500 eV (PAW, Γ point, dipole correction) then relaxed it for up to 12 steps, towards 0.12 eV/Å. Atoms tagged 0 stayed where the potentials put them, and those tagged 2 moved as one body. The undoped stacks' and crystalline oxides' values were calculated beforehand in the DFT code, with the same PAW files. A threshold shift is the vacuum step of a blank, which is the same stack with a layer of HfO₂, less this stack's.", "check_against_measurements": "This method missed its check: for six elements, differences between mean shifts were 0.32 V off, where 0.25 was allowed and predicting no change gives 0.44. That supports a large change's direction, and not its size. The other quantities are unchecked. No measured shift was compared for Be. No measured shift was compared for Nb.", "limits": "There is no silicon channel, gate metal or fixed charge, and the layer was put at the interface by hand. The potentials have no explicit long-range electrostatics. PET-MAD's energies favour large dipoles more than r²SCAN's do, so it probably exaggerates differences between layers. The slab's free faces can set its gap. The melt's height is fixed by an assumed volume for each oxide, which the added thickness mostly repeats.", "note": "This is one small glass. Its step scatters from glass to glass by 0.6 to 1.2 V, depending on the layer, so only the mean of many is a prediction. A state's shares are as the DFT code divides it among the atoms, and another division would give other shares.", "zero_of_the_shifts": "The blank only adds HfO₂ to HfO₂, which should shift nothing, yet its vacuum step lies 0.26 ± 0.05 V from that of the stack with no layer, for an unknown cause. So the zero of these shifts is unsure by about that much, and those from the blank were mostly more negative than the measured ones. This layer's mean shift is negative from the blank and positive from the stack with no layer, so the calculation doesn't show which way it moves a threshold.", "threshold_shift_of_all_cells_V": {"mean": -0.161, "standard_error": 0.064, "cells": 128, "mean_from_the_stack_with_no_layer": 0.104}, "r2SCAN": {"vacuum_step_hafnia_less_silica_eV": -1.093, "slab_gap_eV": 3.492, "highest_filled_state_shares": {"O": 0.95, "Si": 0.0, "Hf": 0.05, "Nb": 0.0, "Be": 0.0}, "lowest_empty_state_shares": {"O": 0.33, "Si": 0.0, "Hf": 0.07, "Nb": 0.6, "Be": 0.0}, "threshold_shift_V": -0.582, "largest_force_left_eV_per_angstrom": 0.112, "dopants": {"Be": {"effective_coordination_number": 3.51, "oxygen_bond_angstrom": 1.611, "share_of_its_oxygens_on_Si": 0.29, "share_of_its_oxygens_on_Hf": 0.71}, "Nb": {"effective_coordination_number": 4.83, "oxygen_bond_angstrom": 1.936, "share_of_its_oxygens_on_Si": 0.04, "share_of_its_oxygens_on_Hf": 0.89}}, "Si_O_Si_bridges": 46, "oxygens_on_one_Si": 4, "O_O_bonds": 0}, "structure_from_the_learned_potentials": {"cell_angstrom": [10.5, 10.5, 30.0], "elements": "O O O Si O O O Si Si Si O O O O Si O O O O O O O O O O Si Si O O O Si Si O Si O O Si O O O Si Si Si O Si O O Si O O O O O O O O Si O Si O O Si Si O Si O Si Si O Si O O O Hf O O Hf O O Hf O O O Hf O O Hf Hf Hf O O Hf Hf O O O Hf Hf O O O O O O O Hf O Hf Hf Hf O O O O O O O Hf O O Hf O O Hf O Hf O O O Hf Hf O Hf O O O O O O O O Hf Hf O O Nb O O O Nb O O O Nb O O O Nb O Nb O O O O O Be O Nb Be", "tags": "1001110110101101100000101001101011100010000010100111001000101100001101112212211111121222211122112122221221111212122211112211211111112121122221211111111111111111111111111", "positions_angstrom": [[8.157, 10.012, 12.407], [8.244, 7.063, 5.472], [1.873, 1.411, 7.291], [1.857, 3.583, 11.742], [1.553, 5.07, 12.42], [2.545, 6.295, 10.404], [1.326, 9.439, 7.56], [7.104, 6.168, 11.18], [9.885, 2.626, 9.949], [7.905, 9.722, 8.767], [4.19, 5.439, 15.827], [9.821, 8.393, 6.75], [8.021, 7.285, 11.987], [2.257, 2.526, 12.882], [4.308, 3.884, 6.68], [1.563, 0.061, 12.221], [5.561, 3.416, 10.449], [9.495, 9.501, 9.096], [7.973, 9.884, 5.556], [5.726, 4.216, 5.956], [7.394, 2.097, 5.824], [3.8, 10.243, 7.785], [0.362, 1.422, 14.306], [7.485, 3.846, 7.873], [7.534, 6.018, 9.634], [7.238, 3.66, 6.26], [0.405, 1.994, 7.04], [0.642, 2.948, 10.895], [7.197, 4.704, 11.896], [1.698, 5.361, 8.027], [4.756, 7.763, 12.172], [2.68, 9.256, 8.408], [3.061, 3.817, 10.698], [2.251, 9.3, 11.512], [9.063, 1.428, 10.663], [7.784, 0.582, 7.886], [1.443, 4.853, 6.496], [3.001, 4.612, 5.986], [5.337, 3.472, 13.205], [8.394, 4.509, 5.482], [8.338, 4.94, 8.731], [3.43, 1.327, 7.68], [1.965, 6.646, 8.966], [0.536, 7.417, 9.023], [7.626, 8.567, 12.889], [4.382, 4.26, 8.284], [9.161, 4.066, 9.81], [0.031, 8.687, 8.152], [7.431, 8.528, 7.728], [2.196, 9.606, 9.924], [3.86, 9.026, 11.714], [5.941, 8.526, 13.053], [0.649, 3.451, 6.403], [0.347, 5.81, 5.693], [7.132, 10.132, 10.136], [4.195, 2.248, 6.593], [9.213, 5.822, 6.008], [9.158, 5.789, 7.635], [6.272, 3.339, 11.891], [9.852, 1.128, 6.16], [10.442, 9.368, 15.49], [1.715, 1.102, 13.48], [8.248, 0.815, 6.332], [3.086, 7.684, 8.347], [8.273, 8.459, 6.313], [10.147, 2.132, 8.435], [2.26, 6.47, 11.99], [4.181, 3.382, 9.641], [3.798, 1.894, 9.152], [7.802, 0.64, 11.278], [1.501, 7.924, 12.054], [5.623, 6.862, 11.14], [9.196, 1.014, 22.253], [5.272, 9.85, 22.954], [5.989, 6.837, 17.731], [3.998, 2.708, 24.151], [5.471, 6.171, 22.641], [1.459, 7.381, 20.612], [9.524, 7.906, 21.766], [4.47, 4.398, 19.998], [2.371, 4.657, 20.037], [6.532, 4.226, 19.291], [1.426, 0.341, 17.107], [2.892, 7.734, 23.897], [5.222, 9.274, 20.672], [1.104, 4.384, 22.458], [5.365, 2.638, 22.611], [7.825, 0.971, 23.789], [0.434, 6.38, 22.441], [10.136, 5.65, 20.628], [8.091, 5.089, 17.079], [7.647, 3.239, 17.824], [2.651, 4.387, 23.76], [3.452, 9.688, 24.346], [8.914, 3.828, 21.967], [7.266, 6.776, 21.601], [0.033, 2.582, 22.718], [1.078, 0.791, 19.167], [6.071, 8.119, 23.442], [6.92, 5.958, 24.138], [3.858, 4.291, 22.115], [6.386, 4.356, 22.234], [6.917, 1.836, 11.928], [8.786, 9.492, 23.751], [1.197, 8.329, 22.988], [7.507, 6.77, 16.131], [2.888, 10.273, 19.694], [10.197, 1.121, 16.146], [8.031, 4.949, 20.435], [8.046, 7.593, 23.312], [6.938, 1.37, 18.524], [9.194, 2.641, 24.27], [9.45, 6.494, 15.528], [1.52, 2.717, 24.323], [1.622, 6.142, 24.202], [1.176, 0.725, 22.782], [3.911, 4.363, 18.089], [6.455, 7.77, 19.477], [0.652, 2.336, 20.547], [5.098, 6.294, 20.466], [10.283, 9.821, 22.189], [3.925, 7.761, 22.239], [3.696, 7.584, 18.57], [10.013, 7.695, 19.694], [6.209, 0.028, 24.528], [10.1, 4.928, 16.446], [8.243, 6.655, 19.284], [9.077, 3.673, 19.247], [6.343, 3.215, 16.209], [4.1, 0.561, 15.891], [4.984, 0.643, 19.399], [0.568, 8.318, 18.061], [7.958, 4.284, 23.636], [9.398, 2.943, 16.521], [6.489, 0.91, 22.224], [8.216, 8.53, 16.975], [1.514, 2.74, 18.207], [6.719, 2.723, 24.119], [9.35, 6.017, 23.648], [3.875, 0.912, 22.275], [4.077, 5.999, 24.16], [3.204, 8.334, 20.294], [2.751, 1.107, 23.922], [4.933, 2.436, 20.423], [0.417, 5.355, 18.186], [0.682, 4.164, 19.685], [3.681, 6.696, 12.8], [0.247, 9.784, 20.278], [1.489, 4.267, 15.911], [7.929, 10.22, 18.033], [7.856, 8.53, 14.497], [2.756, 0.367, 14.449], [8.404, 0.264, 16.095], [5.419, 4.215, 14.99], [3.454, 9.21, 16.534], [5.529, 7.832, 15.535], [9.668, 0.689, 18.292], [1.413, 8.822, 16.53], [4.112, 1.345, 17.803], [2.794, 3.475, 16.92], [5.702, 10.456, 15.095], [6.066, 9.556, 18.345], [2.24, 7.167, 16.122], [6.646, 5.534, 14.7], [3.792, 2.678, 15.548], [6.035, 9.051, 14.705], [8.286, 9.092, 19.558], [4.173, 7.266, 16.714], [8.806, 9.237, 15.616]]}, "structure_after_r2SCAN": {"cell_angstrom": [10.5, 10.5, 30.0], "elements": "O O O Si O O O Si Si Si O O O O Si O O O O O O O O O O Si Si O O O Si Si O Si O O Si O O O Si Si Si O Si O O Si O O O O O O O O Si O Si O O Si Si O Si O Si Si O Si O O O Hf O O Hf O O Hf O O O Hf O O Hf Hf Hf O O Hf Hf O O O Hf Hf O O O O O O O Hf O Hf Hf Hf O O O O O O O Hf O O Hf O O Hf O Hf O O O Hf Hf O Hf O O O O O O O O Hf Hf O O Nb O O O Nb O O O Nb O O O Nb O Nb O O O O O Be O Nb Be", "tags": "1001110110101101100000101001101011100010000010100111001000101100001101112212211111121222211122112122221221111212122211112211211111112121122221211111111111111111111111111", "positions_angstrom": [[8.198, 9.974, 12.421], [8.244, 7.063, 5.472], [1.873, 1.411, 7.291], [1.917, 3.56, 11.748], [1.602, 5.044, 12.421], [2.549, 6.27, 10.394], [1.326, 9.439, 7.56], [7.124, 6.154, 11.188], [9.923, 2.628, 9.954], [7.905, 9.722, 8.767], [4.291, 5.155, 15.875], [9.821, 8.393, 6.75], [8.054, 7.255, 11.993], [2.272, 2.495, 12.893], [4.308, 3.884, 6.68], [1.622, 0.029, 12.236], [5.626, 3.352, 10.426], [9.495, 9.501, 9.096], [7.973, 9.884, 5.556], [5.726, 4.216, 5.956], [7.394, 2.097, 5.824], [3.8, 10.243, 7.785], [0.52, 1.259, 14.403], [7.485, 3.846, 7.873], [7.546, 6.015, 9.639], [7.238, 3.66, 6.26], [0.405, 1.994, 7.04], [0.717, 2.975, 10.84], [7.193, 4.692, 11.905], [1.698, 5.361, 8.027], [4.8, 7.748, 12.193], [2.68, 9.256, 8.408], [3.158, 3.811, 10.75], [2.301, 9.274, 11.517], [9.152, 1.411, 10.699], [7.784, 0.582, 7.886], [1.443, 4.853, 6.496], [3.001, 4.612, 5.986], [5.383, 3.365, 13.215], [8.394, 4.509, 5.482], [8.338, 4.94, 8.731], [3.43, 1.327, 7.68], [1.965, 6.646, 8.966], [0.536, 7.417, 9.023], [7.668, 8.528, 12.915], [4.382, 4.26, 8.284], [9.167, 4.056, 9.808], [0.031, 8.687, 8.152], [7.431, 8.528, 7.728], [2.222, 9.593, 9.932], [3.912, 9.005, 11.714], [5.987, 8.467, 13.104], [0.649, 3.451, 6.403], [0.347, 5.81, 5.693], [7.17, 10.145, 10.151], [4.195, 2.248, 6.593], [9.213, 5.822, 6.008], [9.158, 5.789, 7.635], [6.309, 3.3, 11.888], [9.852, 1.128, 6.16], [10.557, 9.103, 15.525], [1.846, 1.037, 13.507], [8.248, 0.815, 6.332], [3.086, 7.684, 8.347], [8.273, 8.459, 6.313], [10.147, 2.132, 8.435], [2.304, 6.442, 11.988], [4.227, 3.368, 9.645], [3.798, 1.894, 9.152], [7.878, 0.621, 11.296], [1.556, 7.9, 12.064], [5.654, 6.862, 11.141], [9.36, 0.746, 22.317], [5.436, 9.582, 23.018], [6.121, 6.57, 17.776], [4.162, 2.44, 24.215], [5.635, 5.903, 22.705], [1.62, 7.117, 20.678], [9.68, 7.643, 21.832], [4.62, 4.129, 20.057], [2.509, 4.346, 20.086], [6.688, 3.985, 19.345], [1.634, 0.028, 17.119], [3.056, 7.465, 23.962], [5.395, 8.993, 20.74], [1.268, 4.116, 22.522], [5.529, 2.369, 22.675], [7.99, 0.703, 23.853], [0.598, 6.112, 22.505], [10.301, 5.386, 20.669], [8.242, 4.832, 17.145], [7.779, 2.983, 17.88], [2.816, 4.118, 23.824], [3.617, 9.42, 24.41], [9.092, 3.57, 22.035], [7.432, 6.485, 21.666], [0.197, 2.314, 22.782], [1.263, 0.498, 19.206], [6.235, 7.851, 23.507], [7.084, 5.69, 24.202], [4.022, 4.023, 22.179], [6.55, 4.088, 22.298], [7.005, 1.823, 11.941], [8.95, 9.224, 23.815], [1.361, 8.06, 23.052], [7.652, 6.49, 16.194], [3.051, 9.964, 19.784], [10.365, 0.864, 16.222], [8.199, 4.691, 20.493], [8.211, 7.324, 23.376], [7.124, 1.105, 18.615], [9.358, 2.372, 24.335], [9.575, 6.248, 15.565], [1.685, 2.448, 24.387], [1.786, 5.874, 24.266], [1.34, 0.457, 22.847], [4.053, 4.147, 18.158], [6.608, 7.506, 19.514], [0.823, 2.048, 20.564], [5.217, 6.06, 20.512], [10.447, 9.553, 22.254], [4.089, 7.493, 22.304], [3.83, 7.357, 18.579], [10.162, 7.448, 19.768], [6.373, -0.24, 24.593], [10.231, 4.651, 16.452], [8.397, 6.394, 19.337], [9.227, 3.4, 19.307], [6.511, 2.932, 16.241], [4.153, 0.303, 15.989], [5.155, 0.358, 19.503], [0.676, 8.055, 18.116], [8.122, 4.016, 23.7], [9.542, 2.674, 16.597], [6.653, 0.641, 22.288], [8.336, 8.274, 17.001], [1.66, 2.453, 18.191], [6.883, 2.455, 24.183], [9.514, 5.749, 23.712], [4.039, 0.643, 22.339], [4.241, 5.731, 24.224], [3.38, 8.027, 20.357], [2.915, 0.839, 23.986], [5.102, 2.177, 20.488], [0.59, 5.024, 18.19], [0.814, 3.878, 19.717], [3.724, 6.671, 12.801], [0.401, 9.52, 20.345], [1.597, 4.028, 15.855], [8.085, 9.962, 18.08], [7.939, 8.424, 14.51], [2.973, 0.316, 14.384], [8.552, 0.034, 16.168], [5.544, 3.943, 15.054], [3.543, 8.875, 16.439], [5.677, 7.555, 15.571], [9.87, 0.394, 18.328], [1.513, 8.498, 16.56], [4.283, 0.997, 17.906], [2.894, 3.332, 16.95], [5.802, 10.209, 15.298], [6.23, 9.289, 18.412], [2.323, 6.834, 16.226], [6.786, 5.246, 14.782], [3.931, 2.452, 15.687], [6.185, 8.835, 14.832], [8.447, 8.832, 19.601], [4.312, 6.991, 16.75], [8.92, 9.012, 15.665]]}, "run_times": ["melt and quench of 2 cells with the learned potential PET-MAD, 64 runs (169 atoms): 3,645 to 6,798 s each on 4 vCPUs (AMD EPYC).", "r²SCAN relaxation, 128 runs (169 atoms): 113 to 1,267 s each on 16 vCPUs (AMD EPYC, Intel Xeon).", "HSE06 single point, 4 runs (169 atoms): 490 to 841 s each on 16 vCPUs (AMD EPYC, Intel Xeon)."]}